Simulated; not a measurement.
{"formula": "La4Co3O9", "space_group": "Pnma", "property": "electric field gradients and quadrupole couplings", "method": {"name": "r²SCAN+U (U = 2.3 eV on Co)", "program": "dft", "known_error": "In our tests on 74 crystals, none a known magnet or with a U, 83 quadrupole couplings lay typically 10% from the measured ones, but small ones can be far off, and in four salts with nearly degenerate d orbitals Fe's Mössbauer splittings were mostly 1.6 to 3 times too large."}, "notes": ["The gradients are for atoms at rest. Vzz is the tensor's principal value of largest size. A coupling is the size of eQVzz/h, for the isotope's tabulated quadrupole moment Q (Stone, IAEA, INDC(NDS)-0833, 2021). A site's number counts its element's sites in the structure's order.", "The gradients are those of the magnetic state, whose order, uneven filling of the orbitals or slight distortion can give a site a gradient or an asymmetry that the structure's symmetry forbids. Where it makes a site's atoms differ, the largest is given. An NQR line leaves out the hyperfine field of that order, which would split it.", "The remaining notes are on the crystal's structure and ground state.", "In our tests on oxides, the gap in r²SCAN with a U missed measured ones by 0.5 eV on average, and was about as often too wide as too narrow.", "r²SCAN+U can choose the wrong magnetic order, or give one to a crystal that really has none."], "caution": "Some of these results are doubtful; see the notes after them.", "values": {"sites": {"La1": {"Vzz_1e21_V_per_m2": -15.5, "asymmetry": 0.33, "isotope": "139La", "quadrupole_coupling_size_MHz": 77.2, "highest_NQR_line_MHz": 16.4}, "La2": {"Vzz_1e21_V_per_m2": 10.6, "asymmetry": 0.8, "isotope": "139La", "quadrupole_coupling_size_MHz": 52.7, "highest_NQR_line_MHz": 10.5}, "Co1": {"Vzz_1e21_V_per_m2": 2.8, "asymmetry": 0.82, "Vzz_axis": "at 63° to its shortest bond (to O)", "isotope": "59Co", "quadrupole_coupling_size_MHz": 28.5, "highest_NQR_line_MHz": 5.66}, "Co2": {"Vzz_1e21_V_per_m2": -10.5, "asymmetry": 0.19, "Vzz_axis": "at 65° to its shortest bond (to O)", "isotope": "59Co", "quadrupole_coupling_size_MHz": 107, "highest_NQR_line_MHz": 22.8}, "O1": {"Vzz_1e21_V_per_m2": 3.72, "asymmetry": 0.97, "isotope": "17O", "quadrupole_coupling_size_MHz": 2.3, "highest_NQR_line_MHz": 0.611}, "O2": {"Vzz_1e21_V_per_m2": 2.87, "asymmetry": 0.21, "isotope": "17O", "quadrupole_coupling_size_MHz": 1.78, "highest_NQR_line_MHz": 0.528}, "O3": {"Vzz_1e21_V_per_m2": 3.03, "asymmetry": 0.17, "isotope": "17O", "quadrupole_coupling_size_MHz": 1.88, "highest_NQR_line_MHz": 0.56}, "O4": {"Vzz_1e21_V_per_m2": 3.65, "asymmetry": 0.63, "isotope": "17O", "quadrupole_coupling_size_MHz": 2.26, "highest_NQR_line_MHz": 0.635}, "O5": {"Vzz_1e21_V_per_m2": 1.32, "asymmetry": 0.81, "isotope": "17O", "quadrupole_coupling_size_MHz": 0.817, "highest_NQR_line_MHz": 0.223}}}, "structure": {"cell": {"a": 5.471, "b": 28.397, "c": 5.7}, "sites": [["La", "8d", 0.2579, 0.0496, 0.0157], ["La", "8d", 0.2349, 0.1724, 0.9814], ["Co", "4c", 0.2036, 0.25, 0.4422], ["Co", "8d", 0.2489, 0.1102, 0.4993], ["O", "4c", 0.3383, 0.25, 0.1132], ["O", "8d", 0.0147, 0.6187, 0.7377], ["O", "8d", -0.0073, 0.6027, 0.2421], ["O", "8d", 0.2168, 0.6892, 0.0767], ["O", "8d", 0.2616, 0.5305, 0.9313]], "relaxed_in": "r²SCAN+U (U = 2.3 eV on Co)", "starting_structure": "a calculated one from the Materials Project"}, "ground_state": {"method": "r²SCAN+U", "program": "dft", "energy_above_hull_meV_per_atom": 20, "magnetic_order": "antiferromagnetic"}, "notes_on_the_results": {"notes": ["By Löwdin's projections, Co1's d orbitals hold 7.28 electrons, and dxy + dx²−y² − (dxz + dyz)/2 − dz² is +0.03, with z along the axis of Vzz; Co2's d orbitals hold 7.28 electrons, and dxy + dx²−y² − (dxz + dyz)/2 − dz² is −0.59, with z along the axis of Vzz. These counts move charge from anions to cations, so they compare only between sites with like neighbours, and to about 0.03 electron. A positive imbalance makes Vzz more positive, but uneven p orbitals, which aren't counted, often outweigh it.", "Where the asymmetry is near 1, Vzz's sign and axis say little.", "The remaining notes are on the crystal's structure and ground state.", "The electrons with a U may settle in several states, and this is the lowest that a search found in this cell."]}, "run_times": {"this_property": ["r²SCAN+U single point with electric field gradients (64 atoms, 48 k-points, spin-polarised): 7.2 min on 16 vCPUs (AMD EPYC).", "r²SCAN+U single point (64 atoms, 48 k-points, spin-polarised): 9.0 min on 16 vCPUs (AMD EPYC).", "Together these used 4.3 vCPU-hours."]}}